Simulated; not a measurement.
{"formula": "RbCuSe4", "space_group": "P2_12_12_1", "property": "Bader charges", "method": {"name": "r²SCAN+rVV10, with Bader's analysis of the density", "program": "our DFT code", "known_error": "In our tests on over 100 crystals, our DFT code's and VASP's mean charges of an element differed by 0.01 e in the median, and by about 0.3 e at most, in perchlorates, where our DFT code's match a calculation with all the electrons."}, "notes": ["Sites are numbered by element in the order of the structure's list, and are given only where an element's atoms differ by 0.05 e or more.", "A Bader charge is not an oxidation state: in a salt it's usually smaller, and in an alloy it also counts how the atoms share the space.", "Our own script averages the atoms' charges, and gives any maximum of the density on a bond between two like atoms of a non-metal or metalloid to those atoms.", "The remaining notes are on the crystal's structure and ground state.", "r²SCAN+rVV10 puts Cu's and Ag's filled d levels too high, so such a compound's gap is typically 0.6 to 1.1 eV too narrow, and can close."], "structure": {"cell": {"a": 5.505, "b": 8.757, "c": 13.198}, "sites": [["Rb", "4a", 0.177, 0.0567, 0.3368], ["Cu", "4a", 0.0282, 0.1394, 0.0675], ["Se", "4a", 0.083, 0.5855, 0.928], ["Se", "4a", 0.142, 0.6905, 0.5986], ["Se", "4a", 0.1567, 0.3597, 0.8285], ["Se", "4a", 0.1605, 0.8817, 0.1003]], "relaxed_in": "r²SCAN+rVV10", "starting_structure": "a calculated one from the Materials Project"}, "values": {"mean_charges_e": {"Rb": 0.81, "Cu": 0.39, "Se": -0.3}, "charges_of_unlike_sites_e": {"Se1": -0.1, "Se2": -0.45, "Se3": -0.17, "Se4": -0.48}, "mean_basin_volumes_Å3": {"Rb": 26.8, "Cu": 14.9, "Se": 29.3}}, "ground_state": {"method": "r²SCAN+rVV10", "program": "our DFT code", "energy_above_hull_meV_per_atom": 0, "magnetic_order": "none"}, "run_times": {"this_property": ["Our DFT code, r²SCAN+rVV10 single point with Bader charges (24 atoms, 60 k-points): 42 s on 16 vCPUs (AMD EPYC)."]}}